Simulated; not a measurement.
{"formula": "CuAl3As2Se2", "space_group": "P-4m2", "property": "point defect", "of": {"defect": "Se on As's site"}, "method": {"name": "r²SCAN supercell at one k-point, searched from several starting structures in PBEsol, corrected for its size, and set against HSE06's band edges", "program": "VASP 6.6.1, with our DFT code for the band edges and the permittivity, and pydefect 0.10.1 for the correction", "known_error": "This sort of defect wasn't checked systematically, but donors' levels deeper than 0.1 eV were 0.4 eV from measured ones on average, and anion vacancies' 0.6 eV; formation energies were 0.5 eV off for Schottky and Frenkel pairs, nearly all in halides, and a like calculation of neutral oxygen vacancies was 0.8 eV off."}, "notes": ["Charges from +1 to −1 were calculated, in a supercell of 64 atoms whose images lie 11.2 Å apart. There, at one mean-value k-point, away from Γ, VASP relaxed nine defect structures with PBEsol, and then, with r²SCAN, the best at each charge that the defect held. A relaxation stops, often at its first step in the second functional, once it is predicted to gain under 4 meV more in the first or 8 meV in the second, and that gain is counted. One that runs out of steps may have up to 50 meV left. The size correction (after Kumagai and Oba) uses a static permittivity of 9.4 to 9.7 by axis.", "The remaining notes are on the crystal's structure and ground state.", "r²SCAN puts Cu's and Ag's filled d levels too high, so such a compound's gap is typically 0.6 to 1.1 eV too narrow, and can close."], "caution": "Some of these results are doubtful; see the notes after them.", "structure": {"cell": {"a": 3.972, "c": 11.271}, "sites": [["Cu", "1a", 0, 0, 0], ["Al", "1d", 0, 0, 0.5], ["Al", "2f", 0.5, 0.5, 0.2469], ["As", "2g", 0, 0.5, 0.3728], ["Se", "2g", 0, 0.5, 0.8779]], "relaxed_in": "r²SCAN", "starting_structure": "a calculated one, made by putting other elements into a structure from the Materials Project or the Crystallography Open Database and relaxing it with the learned potential PET-OMat"}, "values": {"host_band_gap_eV": 2.03, "stable_charges": [1, -1], "further_charges_may_be_stable": true, "transition_levels": [{"charges": "+1/-1", "above_valence_band_eV": 1.94, "below_conduction_band_eV": 0.09}], "formation_energy_with_fermi_level_at_valence_band_top_eV": {"+1": -0.26, "-1": 3.63}, "formation_energy_with_fermi_level_in_mid_gap_eV": 0.76, "growth_for_these_energies": {"favours_the_defect": "most", "chemical_potentials_from_elements_at_0_K_eV": {"Se": -0.99, "As": -0.22}, "in_equilibrium_with": ["the phases into which the crystal would decompose, in its place", "elemental Cu", "solid AlAs from the Materials Project", "solid CuAlSe₂ from the Materials Project", "solid CuAl₅Se₈ (structure by analogy)"]}, "opposite_growth": {"chemical_potentials_from_elements_at_0_K_eV": {"Se": -0.88, "As": 0.0}, "in_equilibrium_with": ["the phases into which the crystal would decompose, in its place", "elemental As", "elemental Cu", "solid AlAs from the Materials Project", "solid CuAlSe₂ from the Materials Project"], "adds_to_formation_energy_eV": 0.11}}, "ground_state": {"method": "r²SCAN", "program": "our DFT code", "energy_above_hull_meV_per_atom": 10, "magnetic_order": "none"}, "notes_on_the_results": {"notes": ["Aligned by the mean electrostatic potential, HSE06's valence-band top lies 0.62 eV below r²SCAN's, and its conduction-band bottom 0.02 eV above r²SCAN's, whose gap is 1.39 eV with the supercell's settings. Unless it is said below, a deep level stays put while those edges move, so its depth changes by that edge's shift.", "The level (+1/−1) takes more than one electron at once, but there the charge 0 lies 0.04 eV higher by a hydrogen-like estimate, so near that a negative U isn't shown.", "At a charge of +1, it has 4 Al at 2.54 Å, where As had 4 Al at 2.45 Å. At a charge of −1, it has 3 Al at 2.45 Å, where As had 4 Al at 2.45 Å (of which 1 Al is now 3.73 Å away), and one Al atom has moved 1.3 Å away from the defect's site.", "These energies put the crystal 10 meV per atom above its competing phases of other formulas, which is within the functional's error, so it is taken as level with them, which narrows the chemical potentials' range or fixes them.", "With the Fermi level less than 0.26 eV above the valence-band top its energy is below zero, so it would form until it had pushed the Fermi level back.", "The level (+1/−1) lies so near the conduction-band bottom that the charge −1 may not be stable. Only the nearest neighbours are listed, so longer bonds may be left out."]}, "run_times": {"this_property": ["Our DFT code, r²SCAN single point (8 atoms, 50 k-points): 8 s on 4 vCPUs (AMD EPYC).", "Our DFT code, HSE06 single point with band energies (8 atoms, 147 k-points, bands at 3 k-points): 88 s on 16 vCPUs (AMD EPYC).", "Our DFT code, r²SCAN single point with band energies (8 atoms, 150 k-points, bands at 4 k-points): 13 s on 4 vCPUs (AMD EPYC).", "Our DFT code, r²SCAN DFPT Γ-point phonons, permittivity and Born charges with their ground state (8 atoms, 128 k-points, further k-points of its own for the field's response): 41 s on 16 vCPUs (AMD EPYC).", "pydefect, finite-size charge corrections, 8 runs: 2 to 3 s each on 4 vCPUs (AMD EPYC), summing to 18 s.", "Its runs, timed or not, include those on the perfect crystal, and any on an element, but not those behind its hull of competing phases."]}}